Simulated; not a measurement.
{"formula": "La3IrAl3Ge2", "space_group": "P-62m", "property": "Bader charges", "method": {"name": "r²SCAN, with Bader's analysis of the density", "program": "our DFT code", "known_error": "In our tests on over 100 crystals, our DFT code's and VASP's mean charges of an element differed by 0.01 e in the median, and by about 0.3 e at most, in perchlorates, where our DFT code's match a calculation with all the electrons."}, "notes": ["A Bader charge is not an oxidation state: in a salt it's usually smaller, and in an alloy it also counts how the atoms share the space.", "Our own script averages the atoms' charges, and gives any maximum of the density on a bond between two like atoms of a non-metal or metalloid to those atoms.", "Electrons between the atoms, as in an electride, count as an atom's unless the density has a maximum there.", "The values leave out spin–orbit coupling."], "structure": {"cell": {"a": 7.327, "c": 4.368}, "sites": [["La", "3f", 0.4112, 0, 0], ["Ir", "1a", 0, 0, 0], ["Al", "3g", 0.7841, 0, 0.5], ["Ge", "2d", "1/3", "2/3", 0.5]], "relaxed_in": "r²SCAN", "starting_structure": "a calculated one from the Alexandria database"}, "values": {"mean_charges_e": {"La": 1.38, "Ir": -3.72, "Al": 1.0, "Ge": -1.72}, "mean_basin_volumes_Å3": {"La": 22.3, "Ir": 36.5, "Al": 13.7, "Ge": 29.4}}, "ground_state": {"method": "r²SCAN", "program": "our DFT code", "energy_above_hull_meV_per_atom": 50, "magnetic_order": "none"}, "run_times": {"this_property": ["Our DFT code, r²SCAN single point with Bader charges (9 atoms, 539 k-points): 27 s on 4 vCPUs (AMD EPYC)."]}}